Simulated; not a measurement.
{"formula": "BaGeOF4", "space_group": "Pbcm", "property": "point defect", "of": {"defect": "interstitial H"}, "method": {"name": "HSE06 supercell at one k-point, with the atoms held where r²SCAN left them after a search in PBEsol, and corrected for its size", "program": "VASP 6.6.1, with our DFT code for the band gap and the permittivities, and pydefect 0.10.1 for the correction"}, "notes": ["Charges from +1 to −1 were calculated, in a supercell of 112 atoms whose images lie 10.7 Å apart. There, at one mean-value k-point, away from Γ, VASP relaxed twelve defect structures with PBEsol, and then, with r²SCAN, the best at each charge that the defect held. A relaxation stops, often at its first step in the second functional, once it is predicted to gain under 4 meV more in the first or 8 meV in the second, and that gain is counted. One that runs out of steps may have up to 50 meV left. The size correction (after Kumagai and Oba) uses a static permittivity of 8.7 to 11.4 by axis.", "Only its likeliest places were calculated, so a lower one may have been missed. Only the nearest neighbours are listed, so longer bonds may be left out.", "The remaining notes are on the crystal's structure and ground state.", "The gap of a halide in r²SCAN is typically 25 to 35% too narrow, by our tests."], "caution": "Some of these results are doubtful; see the notes after them.", "structure": {"cell": {"a": 5.304, "b": 13.34, "c": 5.34}, "sites": [["Ba", "4d", 0.2362, 0.1008, 0.25], ["Ge", "4d", 0.1994, 0.8234, 0.25], ["O", "4c", 0.941, 0.25, 0], ["F", "4d", 0.0809, 0.4093, 0.25], ["F", "4d", 0.4902, 0.2689, 0.25], ["F", "8e", 0.321, 0.5837, 0.517]], "relaxed_in": "r²SCAN", "starting_structure": "a guess, made by putting other elements into another crystal's structure, and relaxing or resizing it with learned potentials"}, "values": {"host_band_gap_eV": 6.28, "stable_charges": [1, -1], "transition_levels": [{"charges": "+1/-1", "above_valence_band_eV": 4.52, "below_conduction_band_eV": 1.76}]}, "ground_state": {"method": "r²SCAN", "program": "our DFT code", "energy_above_hull_meV_per_atom": 0, "magnetic_order": "none"}, "notes_on_the_results": {"notes": ["VASP then ran HSE06 on three of the defect's structures and on the perfect cell, with the atoms held. Those are the states that were stable in r²SCAN or might become so, and the hybrid hasn't tested any other charge. The valence-band top is the perfect cell's highest level, moved by r²SCAN's step from its k-point to the true top, and the gap of 6.3 eV is HSE06's by our DFT code.", "As the Fermi level rises through the gap, the defect's charge goes from +1 to −1. (+1/−1) lies 4.52 eV above the valence-band top and 1.76 eV below the conduction-band bottom. It takes more than one electron at once (negative U), and there the charge 0 lies 0.49 eV higher.", "Counting from the valence-band top, the study from r²SCAN's energies, in the same gap, has (+1/0) at 4.09 eV; (0/−1) unsettled at 4.80 eV. That study's energy at a charge of 0 isn't plain r²SCAN's, whose self-interaction tends to spread a carrier. The trapped electron's energy is taken from its orbital, as calculated in the same structure without that carrier. Not all of that study's levels are settled.", "At a charge of +1, it has 1 O at 0.98 Å. At a charge of −1, it has 1 Ge at 1.50 Å and 1 F at 1.63 Å, and one F atom has moved 1.1 Å away from it.", "With self-interaction taken out, the study in r²SCAN traps an electron 2.19 eV from the conduction-band bottom, at a charge of 0. Methods can differ by half an eV or more on such a carrier, even on one structure.", "HSE06 often makes so wide a gap too narrow, by a few tenths of an eV or, in the widest, by over 2 eV, so levels may lie further from one edge or both than is given, and one just inside the true gap may be missed."], "on_the_method": {"known_error": "This sort of defect wasn't checked systematically, but donors' levels deeper than 0.1 eV were 0.3 eV from measured ones on average, and anion vacancies' 0.5 eV."}}, "run_times": {"this_property": ["Our DFT code, r²SCAN single point (28 atoms, 36 k-points): 16 s on 4 vCPUs (AMD EPYC).", "Our DFT code, HSE06 single point with band energies (28 atoms, 18 k-points, bands at 2 k-points): 96 s on 16 vCPUs (Intel Xeon).", "Our DFT code, r²SCAN single point with band energies (28 atoms, 64 k-points, bands at 4 k-points): 31 s on 4 vCPUs (AMD EPYC).", "Our DFT code, r²SCAN DFPT Γ-point phonons, permittivity and Born charges with their ground state (28 atoms, 36 k-points, further k-points of its own for the field's response): 82 s on 16 vCPUs (Intel Xeon).", "pydefect, finite-size charge corrections, 19 runs: 2 to 3 s each on 4 vCPUs, summing to 50 s.", "Its runs, timed or not, include those on the perfect crystal, and the semilocal search for the defect's structures."]}}